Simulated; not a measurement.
{"material": "Cd(0001) on ZrN(110) (rock salt structure)", "family": "metal films on conducting carbides and nitrides", "design": {"metal": "Cd(0001)", "substrate": "ZrN(110)"}, "interface": "Cd(0001) on ZrN(110) (rock salt structure)", "metal_structure": "hcp", "model": "A clean film on a clean face, at 0 K. It is strained to a common cell with at least six of its atoms to a layer, and never to a smaller one or a multiple of that, even where the two lattices match, so it usually meets the face at many different sites. The work of adhesion is the work to part them, or twice the metal's surface energy if that is less. The contact angle follows from it by the Young–Dupré equation.", "method": "r²SCAN+rVV10 with PAW at 450 eV, in the DFT code. The learned potential PET-MAD searched for the face's reconstruction and the film's placing, and DFT relaxed the lowest that it found, with the ceramic's lower half held and the film's outer layers rigid. There is no dipole correction. Each material's crystal and surface energy, and an insulator's band edges, were calculated once beforehand, and aren't among this design's timed runs.", "check_against_measurements": {"summary": "The work of adhesion was compared with published wetting, mostly read at second hand (Samsonov 1980, Xiao 1996, Nicholas 1998, Frage 2002, and others). Nearly all is of liquid drops, whose works were divided by 0.78, the median ratio of the liquids' measured tensions to the calculated surface energies. Only six pairs on these crystals were scored, too few for a verdict. Changes between Ag, Cu, Co and Ni on TiN were 0.89 J/m² off, against 1.68 for predicting none. The one change of substrate was 2.7 J/m² off, against a single doubtful angle for Co on ZrN, so the least change is supported only for a change of metal. On TiN and TiC, Ag, Cu, Co and Sn came out 0.5 to 1.2 J/m² too high. Pairs that reacted in the laboratory or were disputed were left out, though some are allowed here, such as Co on TiC. The angle was not scored, and the height is unchecked. Those six are all on the rock salt structure. Two that were found later, Cu on Mo₂C and Ag on Ti₂SnC, were missed by 0.1 and 0.2 J/m². The second was calculated to wet fully, so its value is just twice silver's surface energy. The other structures are unchecked, as are films of Sb, Bi and compounds.", "properties": {"work of adhesion": {"bar": "missed, with an error in a change of 1.30 J/m² where at most 0.45 was allowed, on 4 independent changes where 8 were needed", "least_change_taken_as_resolved": "1.5 J/m²"}}}, "caution": "Some of these results are doubtful; see the notes after them.", "work_of_adhesion_J_per_m2": 0.92, "work_to_part_J_per_m2": 1.98, "work_to_part_before_sides_relax_J_per_m2": 2.23, "work_to_part_by_PET_MAD_J_per_m2": 1.65, "given_back_as_sides_relax_J_per_m2": {"film": 0.18, "ceramic": 0.08}, "contact_angle_degrees": 0, "metal_surface_energy_J_per_m2": 0.46, "ceramic_surface_energy_mean_of_both_faces_J_per_m2": 3.06, "first_layer_above_highest_ceramic_atom_angstrom": 2.49, "first_layer_to_nearest_ceramic_atom": {"Cd–Zr": {"least_angstrom": 3.06, "mean_angstrom": 3.14, "film_atoms": 13, "film_atoms_near_the_least": 13, "near_means_within_angstrom": 0.35}, "Cd–N": {"least_angstrom": 2.38, "mean_angstrom": 3.18, "film_atoms": 13, "film_atoms_near_the_least": 6, "near_means_within_angstrom": 0.35}}, "in_the_top_angstrom_of_a_cell_of_the_bare_face": "1 N and 1 Zr", "area_angstrom2": 103.7, "film_principal_strains": [0.0374, 0.0073], "angle_as_laid_between_film_shortest_in_plane_bond_and_face_shortest_repeat_degrees": 6.7, "k_mesh": [3, 2, 1], "structure_relaxed_by_PET_MAD": {"cell_angstrom": [[-6.473, 4.577, 0.0], [-9.71, -9.154, 0.0], [0.0, 0.0, 29.693]], "elements": ["Zr", "Zr", "Zr", "Zr", "Zr", "Zr", "Zr", "N", "N", "N", "N", "N", "N", "N", "Zr", "Zr", "Zr", "Zr", "Zr", "Zr", "Zr", "N", "N", "N", "N", "N", "N", "N", "Zr", "Zr", "Zr", "Zr", "Zr", "Zr", "Zr", "N", "N", "N", "N", "N", "N", "N", "Zr", "Zr", "Zr", "Zr", "Zr", "Zr", "Zr", "N", "N", "N", "N", "N", "N", "N", "Zr", "Zr", "Zr", "Zr", "Zr", "Zr", "Zr", "N", "N", "N", "N", "N", "N", "N", "Zr", "Zr", "Zr", "Zr", "Zr", "Zr", "Zr", "N", "N", "N", "N", "N", "N", "N", "Cd", "Cd", "Cd", "Cd", "Cd", "Cd", "Cd", "Cd", "Cd", "Cd", "Cd", "Cd", "Cd", "Cd", "Cd", "Cd", "Cd", "Cd", "Cd", "Cd", "Cd", "Cd", "Cd", "Cd", "Cd", "Cd", "Cd", "Cd", "Cd", "Cd", "Cd", "Cd", "Cd", "Cd", "Cd", "Cd", "Cd", "Cd", "Cd", "Cd", "Cd", "Cd", "Cd", "Cd", "Cd", "Cd", "Cd", "Cd", "Cd", "Cd", "Cd", "Cd"], "positions_angstrom": [[-11.327, -2.287, 5.529], [-8.09, -2.287, 5.529], [-8.09, 2.29, 5.529], [-4.854, -2.287, 5.529], [-4.854, 2.29, 5.529], [-11.327, -6.864, 5.529], [-8.09, -6.864, 5.529], [-11.327, -4.577, 5.5], [-8.091, -4.577, 5.5], [-8.091, 0.0, 5.5], [-11.327, 0.0, 5.5], [-4.854, 0.0, 5.5], [-1.617, 0.0, 5.5], [-14.564, -4.577, 5.5], [-12.945, -4.576, 6.931], [-9.708, -4.576, 6.931], [-9.708, 0.001, 6.931], [-6.472, -4.576, 6.931], [-6.472, 0.001, 6.931], [-3.235, 0.001, 6.931], [-9.708, -9.153, 6.931], [-12.945, -2.288, 6.994], [-9.709, -2.288, 6.994], [-3.236, -2.288, 6.994], [-6.472, -2.288, 6.994], [-6.472, 2.29, 6.994], [-12.945, -6.865, 6.994], [-9.709, -6.865, 6.994], [-11.328, -2.288, 8.634], [-8.091, -2.288, 8.634], [-8.091, 2.289, 8.634], [-4.855, -2.288, 8.634], [-4.855, 2.289, 8.634], [-11.328, -6.866, 8.634], [-8.091, -6.866, 8.634], [-11.328, -4.577, 8.634], [-8.091, -4.577, 8.634], [-8.091, -0.0, 8.634], [-4.855, -4.577, 8.634], [-4.855, 0.0, 8.634], [-1.618, -0.0, 8.634], [-14.564, -4.577, 8.634], [-12.946, -4.577, 10.29], [-9.714, -4.576, 10.29], [-9.716, 0.002, 10.277], [-6.482, -4.576, 10.287], [-6.477, 0.002, 10.283], [-3.236, 0.002, 10.278], [0.004, 0.001, 10.287], [-12.948, -2.287, 10.263], [-9.716, -2.287, 10.259], [-3.238, -2.288, 10.252], [-6.48, -2.286, 10.258], [-6.468, 2.288, 10.258], [-3.231, 2.288, 10.259], [-9.707, -6.867, 10.263], [-11.337, -2.282, 11.97], [-8.114, -2.278, 11.961], [-8.085, 2.288, 11.951], [-4.875, -2.282, 11.953], [-4.842, 2.281, 11.961], [-11.325, -6.873, 11.97], [-8.094, -6.867, 11.972], [-11.328, -4.58, 11.95], [-8.1, -4.576, 11.944], [-8.096, 0.006, 11.939], [-4.866, -4.57, 11.938], [-4.857, -0.005, 11.94], [-1.611, -0.009, 11.942], [-14.556, -4.583, 11.947], [-12.944, -4.59, 13.498], [-9.714, -4.573, 13.499], [-9.725, 0.057, 13.467], [-6.486, -4.566, 13.498], [-6.479, 0.009, 13.499], [-3.234, -0.049, 13.472], [-9.703, -9.171, 13.499], [-12.947, -2.281, 13.389], [-9.721, -2.279, 13.377], [-3.239, -2.288, 13.326], [-6.495, -2.275, 13.371], [-6.455, 2.277, 13.374], [-12.936, -6.88, 13.376], [-9.706, -6.878, 13.387], [-11.304, -4.575, 16.214], [-14.477, -4.598, 16.229], [-15.955, -6.975, 15.748], [-16.196, -2.351, 15.772], [-17.803, -4.812, 16.155], [-18.032, -8.844, 16.175], [-19.488, -11.332, 15.743], [-19.344, -2.393, 15.769], [-20.842, -4.908, 16.183], [-21.027, -8.87, 16.155], [-12.904, -2.227, 15.762], [-22.896, -6.763, 15.708], [-24.332, -9.141, 16.219], [-11.331, -2.588, 18.593], [-14.391, -2.907, 18.702], [-15.704, -5.756, 18.716], [-16.134, -0.498, 18.787], [-17.385, -3.256, 18.733], [-18.627, -6.213, 18.581], [-19.719, -9.013, 18.802], [-12.7, -5.405, 18.732], [-20.308, -3.631, 18.803], [-21.529, -6.595, 18.56], [-22.765, -9.358, 18.78], [-16.725, -8.638, 18.768], [-24.484, -6.883, 18.587], [-11.181, -4.4, 21.407], [-14.168, -4.752, 21.407], [-15.413, -7.569, 21.407], [-15.911, -2.287, 21.407], [-17.156, -5.104, 21.407], [-18.401, -7.921, 21.407], [-19.646, -10.738, 21.407], [-18.899, -2.64, 21.407], [-20.144, -5.456, 21.407], [-21.388, -8.273, 21.407], [-12.924, -1.935, 21.407], [-23.131, -5.808, 21.407], [-24.376, -8.625, 21.407], [-11.347, -2.64, 24.193], [-14.334, -2.992, 24.193], [-15.579, -5.808, 24.193], [-16.077, -0.527, 24.193], [-17.322, -3.344, 24.193], [-18.567, -6.16, 24.193], [-19.812, -8.977, 24.193], [-12.592, -5.456, 24.193], [-20.31, -3.696, 24.193], [-21.554, -6.512, 24.193], [-22.799, -9.329, 24.193], [-16.824, -8.625, 24.193], [-24.542, -6.865, 24.193]]}, "structure_relaxed_by_DFT": {"cell_angstrom": [[-6.473, 4.577, 0.0], [-9.71, -9.154, 0.0], [0.0, 0.0, 29.693]], "elements": ["Zr", "Zr", "Zr", "Zr", "Zr", "Zr", "Zr", "N", "N", "N", "N", "N", "N", "N", "Zr", "Zr", "Zr", "Zr", "Zr", "Zr", "Zr", "N", "N", "N", "N", "N", "N", "N", "Zr", "Zr", "Zr", "Zr", "Zr", "Zr", "Zr", "N", "N", "N", "N", "N", "N", "N", "Zr", "Zr", "Zr", "Zr", "Zr", "Zr", "Zr", "N", "N", "N", "N", "N", "N", "N", "Zr", "Zr", "Zr", "Zr", "Zr", "Zr", "Zr", "N", "N", "N", "N", "N", "N", "N", "Zr", "Zr", "Zr", "Zr", "Zr", "Zr", "Zr", "N", "N", "N", "N", "N", "N", "N", "Cd", "Cd", "Cd", "Cd", "Cd", "Cd", "Cd", "Cd", "Cd", "Cd", "Cd", "Cd", "Cd", "Cd", "Cd", "Cd", "Cd", "Cd", "Cd", "Cd", "Cd", "Cd", "Cd", "Cd", "Cd", "Cd", "Cd", "Cd", "Cd", "Cd", "Cd", "Cd", "Cd", "Cd", "Cd", "Cd", "Cd", "Cd", "Cd", "Cd", "Cd", "Cd", "Cd", "Cd", "Cd", "Cd", "Cd", "Cd", "Cd", "Cd", "Cd", "Cd"], "positions_angstrom": [[-11.327, -2.287, 5.529], [-8.09, -2.287, 5.529], [-8.09, 2.29, 5.529], [-4.854, -2.287, 5.529], [-4.854, 2.29, 5.529], [-11.327, -6.864, 5.529], [-8.09, -6.864, 5.529], [-11.327, -4.577, 5.5], [-8.091, -4.577, 5.5], [-8.091, 0.0, 5.5], [-11.327, 0.0, 5.5], [-4.854, 0.0, 5.5], [-1.617, 0.0, 5.5], [-14.564, -4.577, 5.5], [-12.945, -4.576, 6.931], [-9.708, -4.576, 6.931], [-9.708, 0.001, 6.931], [-6.472, -4.576, 6.931], [-6.472, 0.001, 6.931], [-3.235, 0.001, 6.931], [-9.708, -9.153, 6.931], [-12.945, -2.288, 6.994], [-9.709, -2.288, 6.994], [-3.236, -2.288, 6.994], [-6.472, -2.288, 6.994], [-6.472, 2.29, 6.994], [-12.945, -6.865, 6.994], [-9.709, -6.865, 6.994], [-11.328, -2.288, 8.634], [-8.091, -2.288, 8.634], [-8.091, 2.289, 8.634], [-4.855, -2.288, 8.634], [-4.855, 2.289, 8.634], [-11.328, -6.866, 8.634], [-8.091, -6.866, 8.634], [-11.328, -4.577, 8.634], [-8.091, -4.577, 8.634], [-8.091, 0.0, 8.634], [-4.855, -4.577, 8.634], [-4.855, 0.0, 8.634], [-1.618, 0.0, 8.634], [-14.564, -4.577, 8.634], [-12.944, -4.579, 10.304], [-9.711, -4.581, 10.304], [-9.713, 0.003, 10.297], [-6.477, -4.579, 10.3], [-6.474, 0.002, 10.298], [-3.235, -0.002, 10.299], [0.004, -0.001, 10.304], [-12.949, -2.291, 10.254], [-9.716, -2.288, 10.249], [-3.236, -2.289, 10.245], [-6.477, -2.288, 10.25], [-6.469, 2.287, 10.251], [-3.231, 2.286, 10.252], [-9.709, -6.869, 10.256], [-11.332, -2.283, 11.949], [-8.109, -2.282, 11.943], [-8.089, 2.286, 11.947], [-4.862, -2.284, 11.947], [-4.839, 2.28, 11.949], [-11.323, -6.875, 11.955], [-8.091, -6.868, 11.956], [-11.329, -4.579, 11.933], [-8.1, -4.574, 11.93], [-8.092, 0.004, 11.924], [-4.867, -4.569, 11.925], [-4.854, -0.004, 11.929], [-1.608, -0.009, 11.932], [-14.557, -4.583, 11.934], [-12.939, -4.578, 13.484], [-9.714, -4.58, 13.479], [-9.723, 0.044, 13.453], [-6.487, -4.56, 13.476], [-6.475, 0.007, 13.477], [-3.225, -0.048, 13.464], [-9.698, -9.178, 13.489], [-12.946, -2.297, 13.36], [-9.72, -2.276, 13.35], [-3.238, -2.287, 13.32], [-6.498, -2.28, 13.338], [-6.453, 2.287, 13.344], [-12.937, -6.885, 13.354], [-9.706, -6.875, 13.358], [-11.298, -4.572, 16.189], [-14.467, -4.605, 16.206], [-15.953, -7.004, 15.764], [-16.192, -2.362, 15.778], [-17.799, -4.85, 16.154], [-18.065, -8.809, 16.17], [-19.497, -11.321, 15.739], [-19.336, -2.401, 15.773], [-20.822, -4.946, 16.163], [-21.044, -8.83, 16.134], [-12.898, -2.21, 15.766], [-22.932, -6.731, 15.704], [-24.334, -9.129, 16.182], [-11.343, -2.581, 18.626], [-14.37, -2.906, 18.688], [-15.674, -5.758, 18.701], [-16.118, -0.484, 18.731], [-17.341, -3.23, 18.7], [-18.618, -6.202, 18.604], [-19.721, -8.99, 18.735], [-12.68, -5.397, 18.712], [-20.27, -3.624, 18.754], [-21.545, -6.574, 18.563], [-22.776, -9.338, 18.71], [-16.707, -8.624, 18.737], [-24.516, -6.863, 18.638], [-11.187, -4.401, 21.27], [-14.174, -4.753, 21.27], [-15.419, -7.57, 21.27], [-15.917, -2.288, 21.27], [-17.162, -5.105, 21.27], [-18.407, -7.922, 21.27], [-19.651, -10.738, 21.27], [-18.904, -2.64, 21.27], [-20.149, -5.457, 21.27], [-21.394, -8.274, 21.27], [-12.929, -1.936, 21.27], [-23.137, -5.809, 21.27], [-24.382, -8.626, 21.27], [-11.353, -2.64, 24.055], [-14.34, -2.992, 24.055], [-15.585, -5.809, 24.055], [-16.083, -0.528, 24.055], [-17.328, -3.345, 24.055], [-18.573, -6.161, 24.055], [-19.817, -8.978, 24.055], [-12.597, -5.457, 24.055], [-20.315, -3.697, 24.055], [-21.56, -6.513, 24.055], [-22.805, -9.33, 24.055], [-16.83, -8.626, 24.055], [-24.548, -6.866, 24.055]]}, "work_of_adhesion_is_capped": "The calculated work to part is larger than the metal's own work of cohesion, so the work of adhesion is the latter. The work to part is the interface's, and a margin of under about 0.1 J/m² doesn't settle which would break first.", "notes_on_the_results": {"warnings": ["The first layer's atoms have moved sideways against one another by 0.6 Å in rms, so that layer has turned or rearranged under the rest of the film, and the results are for that structure. In PET-MAD this placing takes 1.65 J/m² to part, against a median of 1.65 for all 16."]}, "run_times": ["search of a film's placings with PET-MAD (136 atoms): 103 s on 16 vCPUs (AMD EPYC).", "r²SCAN+rVV10 relaxation of a slab, 5 runs (52 to 136 atoms): 77 to 823 s each on 16 vCPUs (Intel Xeon)."]}